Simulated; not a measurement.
{"formula": "Pb6B10O21", "space_group": "P-1", "property": "point defect", "of": {"defect": "Si on B's site", "site": ["B", "2i", 0.4444, 0.5672, 0.796]}, "method": {"name": "DD-RSH-CAM supercell at one k-point, with the atoms held where r²SCAN left them after a search in PBEsol, and corrected for its size", "program": "VASP 6.6.1, with our DFT code for the band gap and the permittivities, and pydefect 0.10.1 for the correction", "known_error": "Seventeen donors' levels were 0.19 eV from measured ones on average, but the six deeper than 0.1 eV were 0.4 off and the worst 1.7."}, "notes": ["VASP then ran DD-RSH-CAM on four of the defect's structures and on the perfect cell, with the atoms held. Those are the states that were stable in r²SCAN or might become so, and the hybrid hasn't tested any other charge. The valence-band top is the perfect cell's highest level, moved by r²SCAN's step from its k-point to the true top, and the gap of 5.5 eV is DD-RSH-CAM's by our DFT code. These values leave out spin–orbit coupling, which narrows the ground state's gap by 0.22 eV. DD-RSH-CAM's share of exact exchange falls from 100% at short range to 27% at long range, which is the inverse of the crystal's electronic permittivity, and is half way between at 0.4 Å.", "Only the nearest neighbours are listed, so longer bonds may be left out.", "The remaining notes are on the crystal's structure and ground state.", "The gap in r²SCAN is typically 20 to 30% too narrow, by our tests.", "With spin–orbit coupling a gap in r²SCAN is usually too narrow, so it needn't be nearer the real one than the gap without."], "caution": "Some of these results are doubtful; see the notes after them.", "structure": {"cell": {"a": 6.848, "b": 7.007, "c": 11.185, "alpha": 82.92, "beta": 78.3, "gamma": 61.16}, "sites": [["Pb", "2i", 0.0344, 0.7608, 0.5898], ["Pb", "2i", 0.241, 0.2638, 0.064], ["Pb", "2i", 0.3438, 0.1433, 0.6986], ["B", "2i", 0.1674, 0.5344, 0.2979], ["B", "2i", 0.2179, 0.869, 0.9451], ["B", "2i", 0.2768, 0.8255, 0.2415], ["B", "2i", 0.4444, 0.5672, 0.796], ["B", "2i", 0.4727, 0.3291, 0.4272], ["O", "1a", 0, 0, 0], ["O", "2i", 0.0312, 0.4816, 0.7112], ["O", "2i", 0.1135, 0.7674, 0.2938], ["O", "2i", 0.2328, 0.0375, 0.2379], ["O", "2i", 0.2455, 0.4286, 0.4179], ["O", "2i", 0.2604, 0.6828, 0.8919], ["O", "2i", 0.3519, 0.4227, 0.2002], ["O", "2i", 0.3717, 0.6641, 0.6739], ["O", "2i", 0.3737, 0.9359, 0.9455], ["O", "2i", 0.4475, 0.7778, 0.471], ["O", "2i", 0.4989, 0.6697, 0.2001]], "relaxed_in": "r²SCAN", "starting_structure": "a measured one from the Crystallography Open Database"}, "values": {"host_band_gap_eV": 5.52, "stable_charges": [1, 0, -1], "transition_levels": [{"charges": "+1/0", "above_valence_band_eV": 4.47, "below_conduction_band_eV": 1.05}, {"charges": "0/-1", "above_valence_band_eV": 4.59, "below_conduction_band_eV": 0.93}]}, "ground_state": {"method": "r²SCAN", "program": "our DFT code", "energy_above_hull_meV_per_atom": 1, "magnetic_order": "none"}, "notes_on_the_results": {"notes": ["Charges from +1 to −1 were calculated, in a supercell of 111 atoms whose images lie 11.9 Å apart. There, at one mean-value k-point, away from Γ, VASP relaxed 13 defect structures with PBEsol, and then, with r²SCAN, the best at each charge that the defect held. A relaxation stops, often at its first step in the second functional, once it is predicted to gain under 4 meV more in the first or 8 meV in the second, and that gain is counted. One that runs out of steps may have up to 50 meV left. The size correction (after Kumagai and Oba) uses a static permittivity taken as 10.6 to 19.3 by axis. In our DFT code's perturbation theory with r²SCAN a polar vibration is too near zero in frequency to fix the permittivity, and that vibration is taken as real and very soft. Of three sites it is on the one that is lowest at a charge of +1, by 0.13 and 1.45 eV in PBEsol. Its other charges were started only there, and on another site its levels may differ. Of the five sites that B has, only three were calculated.", "As the Fermi level rises through the gap, the defect's charge goes from +1 to 0, then −1. (+1/0) lies 4.47 eV above the valence-band top and 1.05 eV below the conduction-band bottom. (0/−1) lies 4.59 eV above the valence-band top and 0.93 eV below the conduction-band bottom.", "Counting from the valence-band top, the study from r²SCAN's energies, in HSE06's gap of 4.4 eV, has (+1/0) at 3.31 eV; (0/−1) unsettled at 4.08 eV. That puts (+1/0) 1.05 eV below HSE06's conduction-band bottom. That study's energy at a charge of 0 isn't plain r²SCAN's, whose self-interaction tends to spread a carrier. The trapped electron's energy is taken from its orbital, as calculated in the same structure without that carrier.", "At a charge of +1, it has 4 O at 1.61 to 1.64 Å, where B had 4 O at 1.44 to 1.51 Å. At a charge of 0, with one unpaired electron and 49% of the atoms' spin on one Pb, it has 4 O at 1.61 to 1.64 Å, where B had 4 O at 1.44 to 1.51 Å. At a charge of −1, it has 4 O at 1.61 to 1.64 Å, where B had 4 O at 1.44 to 1.51 Å.", "With self-interaction taken out, the study in r²SCAN traps an electron 1.05 eV from the conduction-band bottom, at a charge of 0. Methods can differ by half an eV or more on such a carrier, even on one structure.", "The charge 0 is stable by only 0.06 eV, which is within this method's error, so it may not be stable at all. In the study in r²SCAN, the last electron at a charge of −1 is bound hardly more deeply, if at all, than one that traps itself in the perfect crystal, which gains 0.71 eV with its self-interaction avoided. So it may belong or pass to the host, and that charge may not be stable. In our tests on nine oxides of Zn, Cd or main-group metals, DD-RSH-CAM's gap was always wider than the measured one, by 0.7 eV on average. So this gap may be too wide, and levels may lie nearer one edge or both than is given."]}, "run_times": {"this_property": ["Our DFT code, r²SCAN DFPT permittivity and Born charges with their ground state (37 atoms, 24 k-points, further k-points of its own for the field's response): 33 s on 16 vCPUs (Intel Xeon).", "Our DFT code, RPA@r²SCAN dielectric matrix at one q-point with its ground state (37 atoms, 4 k-points, 1,920 empty bands, 150 eV screening cutoff): 1.9 min on 16 vCPUs (AMD EPYC).", "Our DFT code, DD-RSH-CAM single point (37 atoms, 18 k-points): 3.4 min on 16 vCPUs (Intel Xeon).", "Our DFT code, DD-RSH-CAM's screened stand-in single point with band energies (37 atoms, 18 k-points, bands at 3 k-points): 4.1 min on 16 vCPUs (Intel Xeon).", "Our DFT code, r²SCAN single point (37 atoms, 24 k-points): 6 s on 16 vCPUs (AMD EPYC).", "Our DFT code, HSE06 single point with band energies (37 atoms, 18 k-points, bands at 3 k-points): 3.5 min on 16 vCPUs (AMD EPYC).", "Our DFT code, r²SCAN single point with band energies (37 atoms, 48 k-points, bands at 4 k-points): 16 s on 16 vCPUs (AMD EPYC).", "Our DFT code, r²SCAN DFPT Γ-point phonons, permittivity and Born charges with their ground state (37 atoms, 24 k-points, further k-points of its own for the field's response): 2.1 min on 16 vCPUs (Intel Xeon).", "pydefect, finite-size charge corrections, 22 runs: 2 to 6 s each on 4 vCPUs (AMD EPYC), summing to 63 s.", "Its runs, timed or not, include those on the perfect crystal, and the semilocal search for the defect's structures."]}}